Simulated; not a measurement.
{"formula": "LiV2Se4", "space_group": "C2/m", "property": "orbital make-up of the electronic states", "method": {"name": "r²SCAN, with Löwdin's projections of the states", "program": "our DFT code", "known_error": "In our tests on 61 crystals, our DFT code and VASP agreed within 0.05 eV on a centre and 1 point on a share nine times in ten, but another choice of orbitals often changes a share by 10 to 60% of itself, and typically moves a centre by 0.1 eV, or by 0.3 for an early metal's d and 0.7 for a metal's p."}, "notes": ["Our DFT code projects the states on free atoms' orbitals, made orthogonal by Löwdin's method, and our own script averages over energy, so counts and shares are approximate.", "A shell's centre is the mean energy of the middle 80% of its filled states, over all its element's atoms, and its marks are the means around their 10% and 90% points. Its count includes its share of the bonds, so a formally empty shell has one too.", "Energies are from the Fermi level, and states are counted down to −17 eV. A shell may have gaps between its marks, so its centre is a mean and needn't be a level. Weight in a distant band can pull a mark far out, and the centre too.", "Densities of states are of both spins, and are converged to about 5%, except beside narrow peaks and in dips. Those at the Fermi level are averaged over about 0.1 eV, so beside a steep edge they take in its tail.", "The rest of the states lies in shells that aren't named, such as most elements' outer s, or in no orbital, as between the atoms. Most metals' empty p shells aren't projected on, so their neighbours' counts and shares take in part of that weight.", "These states are calculated without spin–orbit coupling, which would split Se 4p.", "The remaining notes are on the crystal's structure and ground state.", "Without a U, r²SCAN can turn an insulating sulfide or selenide with moments into a metal, as r²SCAN did GaV₄S₈ in our tests, though most such metals had no gap in HSE06 either.", "r²SCAN can give a metal moments that are too large, or that the real one lacks, and can choose the wrong order."], "caution": "The crystal's structure or ground state is in some doubt; see the notes after the results.", "values": {"filled_shells": {"V 3d": {"electrons_per_atom": 3.7, "centre_eV": -2.07, "lower_mark_eV": -5.1, "upper_mark_eV": -0.3}, "Se 4p": {"electrons_per_atom": 4.6, "centre_eV": -3.08, "lower_mark_eV": -4.9, "upper_mark_eV": -1.2}}, "states_at_the_fermi_level_per_eV_per_atom": 0.41, "mean_states_per_eV_per_atom_in_ranges_from_the_fermi_level": {"−1.5 to 0 eV": 0.54, "−0.3 to 0 eV": 0.52, "0 to 0.3 eV": 0.37, "0 to 1.5 eV": 0.4}, "shares_at_the_fermi_level_percent": {"V 3d": 73, "Se 4p": 25, "the rest": 2}, "states_at_the_fermi_level_per_eV_per_atom_of_its_element": {"V 3d": 1.05, "Se 4p": 0.18}}, "structure": {"cell": {"a": 14.088, "b": 3.509, "c": 6.229, "beta": 112.93}, "sites": [["Li", "2a", 0, 0, 0], ["V", "4i", 0.2497, 0, 0.2699], ["Se", "4i", 0.1439, 0, 0.8262], ["Se", "4i", 0.3718, 0, 0.6869]], "relaxed_in": "r²SCAN", "starting_structure": "a calculated one from the Alexandria database"}, "ground_state": {"method": "r²SCAN", "program": "our DFT code", "energy_above_hull_meV_per_atom": 28, "magnetic_order": "ferromagnetic"}, "notes_on_the_results": {"notes": ["Within 1.5 eV of the Fermi level the density of states, per eV and atom and averaged over about 0.1 eV, is highest (0.78) at +0.55 eV. It stays above half of that from +0.23 to +0.78 eV. Within 1.5 eV of the Fermi level it is lowest (0.13) at +0.95 eV.", "The remaining notes are on the crystal's structure and ground state.", "The crystal lies 28 meV per atom above another structure of this formula, one built by analogy with a form of LiTi₂S₄, in space group C2/m too but with its atoms arranged differently."]}, "run_times": {"this_property": ["Our DFT code, r²SCAN single point with density of states (7 atoms, 726 k-points, 4,332-point k-mesh for the density of states, spin-polarised): 75 s on 16 vCPUs (AMD EPYC)."]}}